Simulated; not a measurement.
{"formula": "Hg2CdSe2S", "space_group": "Cmc2_1", "property": "quasiparticle band gap", "method": {"name": "G₀W₀ from HSE06, without phonons or spin–orbit coupling", "program": "dft", "known_error": "In our tests on six crystals whose gaps in r²SCAN are too narrow to start from, G₀W₀ from HSE06 without spin–orbit coupling was 0.1 to 0.5 eV wider than the measured gap."}, "notes": ["The DFT code gives the quasiparticle levels, and our own scripts extrapolate them in plane waves and k-points and interpolate them onto a denser mesh of k-points."], "values": {"band_gap_eV": 0.83, "gap_type": "direct", "valence_top_at": "Γ", "conduction_bottom_at": "Γ", "least_direct_gap_eV": 0.83, "numerical_error_eV": 0.08, "quasiparticle_weight_at_valence_top": 0.74, "quasiparticle_weight_at_conduction_bottom": 0.77, "gap_between_the_same_states_in_HSE06_eV": 0.62, "gap_between_the_same_states_with_bare_exchange_eV": 5.5, "band_gap_with_spin_orbit_eV": null}, "structure": {"cell": {"a": 12.823, "b": 7.397, "c": 6.99}, "sites": [["Hg", "8b", 0.1622, 0.1732, 0], ["Cd", "4a", 0, 0.3433, 0.4815], ["Se", "8b", 0.1637, 0.1685, 0.618], ["S", "4a", 0, 0.3398, 0.1191]], "relaxed_in": "r²SCAN+rVV10", "starting_structure": "a calculated one from the Alexandria database"}, "ground_state": {"method": "r²SCAN+rVV10", "program": "dft", "energy_above_hull_meV_per_atom": 39, "band_gap_eV": 0.09, "band_gap_with_spin_orbit_eV": 0.0, "magnetic_order": "none"}, "notes_on_the_results": {"notes": ["On 48 k-points, with the screening and the empty bands cut off at 100 eV, G₀W₀'s gap is an unconverged 0.66 eV. Extrapolating the mesh, from 24 and 48 points, changes that by +0.07 eV. Extrapolating the basis, by runs with harder PAW files and cutoffs of up to 260 eV on a coarser mesh, and by a remainder that is fitted to higher cutoffs in small cells, changes it by +0.10 eV. The numerical error is about ±0.08 eV, mostly from the k-mesh.", "Spin–orbit coupling narrows r²SCAN's gap by 0.05 eV.", "The gap with spin–orbit coupling isn't given. The coupling's effect is taken from r²SCAN's band edges, and without a hybrid the crystal has hardly any gap."]}, "run_times": {"this_property": ["G₀W₀@HSE06 quasiparticle energies with their ground state, 2 runs (12 atoms, 851 bands, 100 eV screening cutoff): 1.7 min (6 k-points) and 2.2 min (8 k-points) on 4 vCPUs (Intel Xeon).", "G₀W₀@HSE06 quasiparticle energies with their ground state, 3 runs (12 atoms): from 94 s (6 k-points, 908 bands, 105 eV screening cutoff) to 2.6 min (6 k-points, 1,693 bands, 165 eV screening cutoff) on 16 vCPUs (Intel Xeon), summing to 6.1 min.", "G₀W₀@HSE06 quasiparticle energies with their ground state, 2 runs (12 atoms): 1.7 min (48 k-points, 851 bands, 100 eV screening cutoff) and 3.1 min (6 k-points, 3,254 bands, 260 eV screening cutoff) on 60 vCPUs (Intel Xeon).", "r²SCAN+rVV10 single point with band energies, 2 runs (12 atoms, 144 k-points): 10 s (bands at 5 k-points) and 23 s (bands at 7 k-points) on 16 vCPUs.", "r²SCAN single point, 2 runs (12 atoms): 12 s (36 k-points) and 32 s (120 k-points) on 4 vCPUs (AMD EPYC).", "r²SCAN single point with band energies (12 atoms, 72 k-points, bands at 84 k-points): 37 s on 16 vCPUs (Intel Xeon).", "r²SCAN single point with band energies, 2 runs (12 atoms, 72 k-points, bands at 4 k-points): 15 to 23 s each on 4 vCPUs (AMD EPYC).", "r²SCAN+SOC single point with band energies, 2 runs (12 atoms, 48 k-points): 31 s (bands at 7 k-points) and 33 s (with a search for the band edges over many further k-points) on 16 vCPUs (Intel Xeon).", "r²SCAN single point with band energies (12 atoms, 48 k-points, bands at 7 k-points): 14 s on 4 vCPUs (Intel Xeon).", "Together these used 7.4 vCPU-hours."]}}